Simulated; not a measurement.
{"material": "amorphous HfSiO₄ on GaN", "family": "amorphous insulators on GaN and silicon carbide", "design": {"channel": "GaN", "host": "Si", "guest": "Hf", "share": 0.5, "nitrogen": 0}, "what": "one periodic stack of amorphous HfSiO₄ and GaN(0001), with two interfaces", "formula": "Ga120Hf19H18N120O85Si19", "method": "Quenched from the melt with the learned potential PET-MAD, and partly relaxed in r²SCAN with the channel's inner planes held. The barriers use this stack's line-up, HSE06 edges for the channel, and dielectric-dependent PBE0 edges for the vibrating glass. The channel is two mirrored halves, whose backs are capped with hydrogen and face each other across a gap.", "check_against_measurements": {"summary": "Barriers for holes were compared with 18 photoemission values from three groups, mostly of simple oxides on GaN. A change of insulator within one group's values was 0.63 eV off, against 1.03 eV for predicting no change, but among the metal oxides alone it was hardly better than predicting no change. Barriers for electrons failed the same check (1.6 eV off, no better than no change), and oxynitrides, the interface's own dipole and the other properties are unchecked.", "properties": {"barrier for holes": {"bar": "missed, with an error in a change of 0.63 eV, where 0.5 was allowed and predicting no change gives 1.03", "least_change_taken_as_resolved": "0.65 eV"}}, "failed": {"barrier for electrons": "an error in a change of 1.63 eV, against a bar of 0.50 and 1.60 for predicting no change"}}, "known_limit": "Against 12 measured cases on GaN and SiC, ten of this method's conduction edges were within about 0.8 eV, as often high as low. MgO's was about 3 eV too low, and that of an oxide of Al and Ti 1.5 eV too high. So a change in the barrier for electrons between insulators was no better than predicting none.", "caveats": ["By our own rule, a cell is partly crystallised if its cations' strongest Bragg peak is over half a perfect crystal's. Glassy ones have 0.15 to 0.4 of it, and some lie between.", "The hybrid's gaps of these glasses can miss those of real films by about 2 eV either way. Silica's is 9.9 eV against a measured 8.9 (Afanas'ev and Stesmans, 2000), and MgO's barriers on GaN are 2.3 eV for holes and 0.1 for electrons, against a measured 1.2 and 2.8 (Supardan and colleagues, 2019)."], "against_photoemission": "This very pair wasn't compared. In the check's HfO₂ on GaN, the barrier for holes is 0.31 eV above the median of 2 series of measurements (whose values span 1.3 eV). In the check's SiO₂ on GaN, the barrier for holes is within 0.1 eV of the median of 2 series of measurements (whose values span 1.2 eV). This design may miss by another amount.", "quench_ps": 13.8, "partly_crystallised": false, "strongest_bragg_peak_of_the_cations": 0.189, "barriers_ev": {"electrons": 2.897, "holes": 1.509}, "r2scan_gap_at_one_k_point_ev": 2.389, "largest_force_left_ev_angstrom": 0.042, "structure_from_learned_potential": {"lattice_angstrom": [[9.567, 5.524, 0.0], [-9.567, 5.524, 0.0], [0.0, 0.0, 47.848]], "sites_fractional": [["Ga", 0.0022, 0.4989, 0.5885], ["Ga", 0.1695, 0.8373, 0.5868], ["Ga", 0.9907, 1.0, 0.5878], ["Ga", 0.167, 0.3341, 0.5805], ["Ga", 0.3355, 0.6715, 0.5872], ["Ga", 0.3311, 0.164, 0.5859], ["Ga", 0.5107, 0.4983, 0.5874], ["Ga", 0.665, 0.8318, 0.5852], ["Ga", 0.5009, 0.0004, 0.5856], ["Ga", 0.6627, 0.3345, 0.5812], ["Ga", 0.8379, 0.6679, 0.5882], ["Ga", 0.8284, 0.1695, 0.5883], ["N", 0.1663, 0.667, 0.5733], ["N", 0.3338, 0.9997, 0.572], ["N", 0.1617, 0.1642, 0.5736], ["N", 0.3397, 0.5017, 0.5755], ["N", 0.4999, 0.8325, 0.5723], ["N", 0.4945, 0.3289, 0.571], ["N", 0.6722, 0.6677, 0.573], ["N", 0.8276, 0.0037, 0.5728], ["N", 0.6646, 0.1688, 0.5718], ["N", 0.8353, 0.4992, 0.574], ["N", 0.0024, 0.839, 0.5738], ["N", 0.9995, 0.3329, 0.5732], ["Ga", 0.1667, 0.6672, 0.5327], ["Ga", 0.3333, 0.9994, 0.532], ["Ga", 0.1656, 0.1643, 0.5318], ["Ga", 0.3361, 0.5022, 0.5322], ["Ga", 0.5003, 0.8335, 0.5319], ["Ga", 0.4985, 0.3324, 0.531], ["Ga", 0.6683, 0.6672, 0.5324], ["Ga", 0.8327, 0.0009, 0.5324], ["Ga", 0.6664, 0.1658, 0.5314], ["Ga", 0.835, 0.5014, 0.5323], ["Ga", 0.0007, 0.8345, 0.5329], ["Ga", 0.9979, 0.3331, 0.5319], ["N", 0.0, 0.5, 0.5187], ["N", 0.1667, 0.8333, 0.5187], ["N", 0.0, 0.0, 0.5187], ["N", 0.1667, 0.3333, 0.5187], ["N", 0.3333, 0.6667, 0.5187], ["N", 0.3333, 0.1667, 0.5187], ["N", 0.5, 0.5, 0.5187], ["N", 0.6667, 0.8333, 0.5187], ["N", 0.5, 0.0, 0.5187], ["N", 0.6667, 0.3333, 0.5187], ["N", 0.8333, 0.6667, 0.5187], ["N", 0.8333, 0.1667, 0.5187], ["Ga", 0.0, 0.5, 0.4778], ["Ga", 0.1667, 0.8333, 0.4778], ["Ga", 0.0, 0.0, 0.4778], ["Ga", 0.1667, 0.3333, 0.4778], ["Ga", 0.3333, 0.6667, 0.4778], ["Ga", 0.3333, 0.1667, 0.4778], ["Ga", 0.5, 0.5, 0.4778], ["Ga", 0.6667, 0.8333, 0.4778], ["Ga", 0.5, 0.0, 0.4778], ["Ga", 0.6667, 0.3333, 0.4778], ["Ga", 0.8333, 0.6667, 0.4778], ["Ga", 0.8333, 0.1667, 0.4778], ["N", 0.1667, 0.6667, 0.4645], ["N", 0.3333, 1.0, 0.4645], ["N", 0.1667, 0.1667, 0.4645], ["N", 0.3333, 0.5, 0.4645], ["N", 0.5, 0.8333, 0.4645], ["N", 0.5, 0.3333, 0.4645], ["N", 0.6667, 0.6667, 0.4645], ["N", 0.8333, 1.0, 0.4645], ["N", 0.6667, 0.1667, 0.4645], ["N", 0.8333, 0.5, 0.4645], ["N", 0.0, 0.8333, 0.4645], ["N", 1.0, 0.3333, 0.4645], ["Ga", 0.1667, 0.6667, 0.4236], ["Ga", 0.3333, 1.0, 0.4236], ["Ga", 0.1667, 0.1667, 0.4236], ["Ga", 0.3333, 0.5, 0.4236], ["Ga", 0.5, 0.8333, 0.4236], ["Ga", 0.5, 0.3333, 0.4236], ["Ga", 0.6667, 0.6667, 0.4236], ["Ga", 0.8333, 1.0, 0.4236], ["Ga", 0.6667, 0.1667, 0.4236], ["Ga", 0.8333, 0.5, 0.4236], ["Ga", 0.0, 0.8333, 0.4236], ["Ga", 1.0, 0.3333, 0.4236], ["N", 0.0, 0.5, 0.4102], ["N", 0.1667, 0.8333, 0.4102], ["N", 0.0, 0.0, 0.4102], ["N", 0.1667, 0.3333, 0.4102], ["N", 0.3333, 0.6667, 0.4102], ["N", 0.3333, 0.1667, 0.4102], ["N", 0.5, 0.5, 0.4102], ["N", 0.6667, 0.8333, 0.4102], ["N", 0.5, 0.0, 0.4102], ["N", 0.6667, 0.3333, 0.4102], ["N", 0.8333, 0.6667, 0.4102], ["N", 0.8333, 0.1667, 0.4102], ["Ga", 0.0, 0.5, 0.3693], ["Ga", 0.1667, 0.8333, 0.3693], ["Ga", 0.0, 0.0, 0.3693], ["Ga", 0.1667, 0.3333, 0.3693], ["Ga", 0.3333, 0.6667, 0.3693], ["Ga", 0.3333, 0.1667, 0.3693], ["Ga", 0.5, 0.5, 0.3693], ["Ga", 0.6667, 0.8333, 0.3693], ["Ga", 0.5, 0.0, 0.3693], ["Ga", 0.6667, 0.3333, 0.3693], ["Ga", 0.8333, 0.6667, 0.3693], ["Ga", 0.8333, 0.1667, 0.3693], ["N", 0.1667, 0.6667, 0.3559], ["N", 0.3333, 1.0, 0.3559], ["N", 0.1667, 0.1667, 0.3559], ["N", 0.3333, 0.5, 0.3559], ["N", 0.5, 0.8333, 0.3559], ["N", 0.5, 0.3333, 0.3559], ["N", 0.6667, 0.6667, 0.3559], ["N", 0.8333, 1.0, 0.3559], ["N", 0.6667, 0.1667, 0.3559], ["N", 0.8333, 0.5, 0.3559], ["N", 0.0, 0.8333, 0.3559], ["N", 1.0, 0.3333, 0.3559], ["H", 0.3333, 1.0, 0.3346], ["H", 0.1667, 0.1667, 0.3346], ["H", 0.3333, 0.5, 0.3346], ["H", 0.5, 0.8333, 0.3346], ["H", 0.6667, 0.6667, 0.3346], ["H", 0.6667, 0.1667, 0.3346], ["H", 0.8333, 0.5, 0.3346], ["H", 0.0, 0.8333, 0.3346], ["H", 1.0, 0.3333, 0.3346], ["Ga", 0.9997, 0.4989, 0.9997], ["Ga", 0.1655, 0.8301, 0.0003], ["Ga", 0.9994, 0.9967, 0.0014], ["Ga", 0.1666, 0.3326, 0.0012], ["Ga", 0.3319, 0.6658, 0.0006], ["Ga", 0.3269, 0.159, 0.9985], ["Ga", 0.4959, 0.4984, 0.001], ["Ga", 0.6691, 0.8332, 0.0], ["Ga", 0.5031, 0.0024, 0.0002], ["Ga", 0.6665, 0.3357, 0.0014], ["Ga", 0.8327, 0.6626, 0.0003], ["Ga", 0.8345, 0.1668, 0.0005], ["N", 0.1658, 0.6658, 0.0134], ["N", 0.3332, 0.9986, 0.0133], ["N", 0.1659, 0.1635, 0.0131], ["N", 0.3332, 0.5002, 0.0149], ["N", 0.5017, 0.8339, 0.0124], ["N", 0.4914, 0.3281, 0.0125], ["N", 0.6651, 0.6633, 0.0131], ["N", 0.8339, 0.998, 0.0141], ["N", 0.6694, 0.1694, 0.0139], ["N", 0.8332, 0.4996, 0.0144], ["N", 0.9969, 0.8293, 0.0136], ["N", 0.0009, 0.3336, 0.0136], ["Ga", 0.1664, 0.6664, 0.0541], ["Ga", 0.3334, 0.0001, 0.0541], ["Ga", 0.1673, 0.1665, 0.0542], ["Ga", 0.3335, 0.5003, 0.0548], ["Ga", 0.5003, 0.8334, 0.0538], ["Ga", 0.4982, 0.3323, 0.054], ["Ga", 0.6667, 0.6663, 0.0541], ["Ga", 0.8335, 0.9997, 0.0545], ["Ga", 0.6674, 0.1671, 0.0544], ["Ga", 0.8337, 0.5002, 0.0546], ["Ga", 0.9994, 0.8324, 0.0543], ["Ga", 0.0001, 0.3337, 0.0542], ["N", 0.0, 0.5, 0.0677], ["N", 0.1667, 0.8333, 0.0677], ["N", 0.0, 0.0, 0.0677], ["N", 0.1667, 0.3333, 0.0677], ["N", 0.3333, 0.6667, 0.0677], ["N", 0.3333, 0.1667, 0.0677], ["N", 0.5, 0.5, 0.0677], ["N", 0.6667, 0.8333, 0.0677], ["N", 0.5, 0.0, 0.0677], ["N", 0.6667, 0.3333, 0.0677], ["N", 0.8333, 0.6667, 0.0677], ["N", 0.8333, 0.1667, 0.0677], ["Ga", 0.0, 0.5, 0.1086], ["Ga", 0.1667, 0.8333, 0.1086], ["Ga", 0.0, 0.0, 0.1086], ["Ga", 0.1667, 0.3333, 0.1086], ["Ga", 0.3333, 0.6667, 0.1086], ["Ga", 0.3333, 0.1667, 0.1086], ["Ga", 0.5, 0.5, 0.1086], ["Ga", 0.6667, 0.8333, 0.1086], ["Ga", 0.5, 0.0, 0.1086], ["Ga", 0.6667, 0.3333, 0.1086], ["Ga", 0.8333, 0.6667, 0.1086], ["Ga", 0.8333, 0.1667, 0.1086], ["N", 0.1667, 0.6667, 0.1219], ["N", 0.3333, 1.0, 0.1219], ["N", 0.1667, 0.1667, 0.1219], ["N", 0.3333, 0.5, 0.1219], ["N", 0.5, 0.8333, 0.1219], ["N", 0.5, 0.3333, 0.1219], ["N", 0.6667, 0.6667, 0.1219], ["N", 0.8333, 1.0, 0.1219], ["N", 0.6667, 0.1667, 0.1219], ["N", 0.8333, 0.5, 0.1219], ["N", 0.0, 0.8333, 0.1219], ["N", 1.0, 0.3333, 0.1219], ["Ga", 0.1667, 0.6667, 0.1628], ["Ga", 0.3333, 1.0, 0.1628], ["Ga", 0.1667, 0.1667, 0.1628], ["Ga", 0.3333, 0.5, 0.1628], ["Ga", 0.5, 0.8333, 0.1628], ["Ga", 0.5, 0.3333, 0.1628], ["Ga", 0.6667, 0.6667, 0.1628], ["Ga", 0.8333, 1.0, 0.1628], ["Ga", 0.6667, 0.1667, 0.1628], ["Ga", 0.8333, 0.5, 0.1628], ["Ga", 0.0, 0.8333, 0.1628], ["Ga", 1.0, 0.3333, 0.1628], ["N", 0.0, 0.5, 0.1762], ["N", 0.1667, 0.8333, 0.1762], ["N", 0.0, 0.0, 0.1762], ["N", 0.1667, 0.3333, 0.1762], ["N", 0.3333, 0.6667, 0.1762], ["N", 0.3333, 0.1667, 0.1762], ["N", 0.5, 0.5, 0.1762], ["N", 0.6667, 0.8333, 0.1762], ["N", 0.5, 0.0, 0.1762], ["N", 0.6667, 0.3333, 0.1762], ["N", 0.8333, 0.6667, 0.1762], ["N", 0.8333, 0.1667, 0.1762], ["Ga", 0.0, 0.5, 0.2171], ["Ga", 0.1667, 0.8333, 0.2171], ["Ga", 0.0, 0.0, 0.2171], ["Ga", 0.1667, 0.3333, 0.2171], ["Ga", 0.3333, 0.6667, 0.2171], ["Ga", 0.3333, 0.1667, 0.2171], ["Ga", 0.5, 0.5, 0.2171], ["Ga", 0.6667, 0.8333, 0.2171], ["Ga", 0.5, 0.0, 0.2171], ["Ga", 0.6667, 0.3333, 0.2171], ["Ga", 0.8333, 0.6667, 0.2171], ["Ga", 0.8333, 0.1667, 0.2171], ["N", 0.1667, 0.6667, 0.2305], ["N", 0.3333, 1.0, 0.2305], ["N", 0.1667, 0.1667, 0.2305], ["N", 0.3333, 0.5, 0.2305], ["N", 0.5, 0.8333, 0.2305], ["N", 0.5, 0.3333, 0.2305], ["N", 0.6667, 0.6667, 0.2305], ["N", 0.8333, 1.0, 0.2305], ["N", 0.6667, 0.1667, 0.2305], ["N", 0.8333, 0.5, 0.2305], ["N", 0.0, 0.8333, 0.2305], ["N", 1.0, 0.3333, 0.2305], ["H", 0.3333, 1.0, 0.2518], ["H", 0.1667, 0.1667, 0.2518], ["H", 0.3333, 0.5, 0.2518], ["H", 0.5, 0.8333, 0.2518], ["H", 0.6667, 0.6667, 0.2518], ["H", 0.6667, 0.1667, 0.2518], ["H", 0.8333, 0.5, 0.2518], ["H", 0.0, 0.8333, 0.2518], ["H", 1.0, 0.3333, 0.2518], ["Si", 0.8786, 0.6869, 0.6561], ["O", 0.366, 0.6525, 0.7934], ["O", 0.7065, 0.8316, 0.9618], ["O", 0.7118, 0.1432, 0.7408], ["Si", 0.4524, 0.5436, 0.6939], ["O", 0.9299, 0.49, 0.7776], ["O", 0.4916, 0.8368, 0.7418], ["O", 0.5044, 0.1078, 0.9028], ["O", 0.5445, 0.7048, 0.9074], ["O", 0.1075, 0.9331, 0.9147], ["O", 0.1031, 0.7195, 0.8059], ["Hf", 0.5, 0.8091, 0.6556], ["O", 0.6646, 0.351, 0.7299], ["O", 0.6571, 0.4902, 0.9149], ["Si", 0.9788, 0.2364, 0.798], ["O", 0.0728, 0.172, 0.8088], ["Hf", 0.3151, 0.708, 0.7223], ["O", 0.8054, 0.2131, 0.6236], ["Hf", 0.5613, 0.4119, 0.6581], ["O", 0.8505, 0.1414, 0.9637], ["O", 0.7941, 0.6266, 0.7349], ["O", 0.7951, 0.8243, 0.9116], ["O", 0.0078, 0.1413, 0.912], ["Hf", 0.7298, 0.9901, 0.831], ["O", 0.8623, 0.6912, 0.7902], ["Hf", 0.5264, 0.1802, 0.9412], ["O", 0.2266, 0.9871, 0.6775], ["O", 0.2056, 0.8056, 0.716], ["O", 0.1189, 0.5788, 0.8579], ["O", 0.5207, 0.0352, 0.9628], ["Si", 0.7629, 0.2833, 0.7222], ["O", 0.4922, 0.9688, 0.6731], ["Hf", 0.8671, 0.0167, 0.9393], ["O", 0.3507, 0.5418, 0.7176], ["O", 0.307, 0.1179, 0.956], ["Si", 0.0224, 0.4536, 0.7558], ["O", 0.8181, 0.1058, 0.7944], ["O", 0.5465, 0.225, 0.6567], ["O", 0.9054, 0.069, 0.8592], ["Si", 0.6818, 0.8456, 0.8929], ["O", 0.9102, 0.6832, 0.6232], ["O", 0.7601, 0.5379, 0.667], ["O", 0.369, 0.3751, 0.8138], ["Hf", 0.6917, 0.166, 0.8905], ["O", 0.5699, 0.9037, 0.8016], ["O", 0.6892, 0.5856, 0.8644], ["Si", 0.3835, 0.6132, 0.8949], ["O", 0.3388, 0.8936, 0.7886], ["O", 0.926, 0.3944, 0.7286], ["O", 0.8388, 0.8072, 0.662], ["Hf", 0.6825, 0.1381, 0.6564], ["O", 0.6482, 0.3584, 0.9639], ["Hf", 0.8412, 0.4919, 0.9363], ["O", 0.2077, 0.3488, 0.964], ["O", 0.3338, 0.7243, 0.8907], ["Si", 0.1519, 0.9725, 0.9472], ["O", 0.9401, 0.0051, 0.6242], ["Si", 0.9434, 0.6081, 0.7984], ["Si", 0.1225, 0.8575, 0.697], ["Hf", 0.7875, 0.7003, 0.8314], ["O", 0.8651, 0.546, 0.8287], ["O", 0.7954, 0.9018, 0.753], ["O", 0.7328, 0.9799, 0.6613], ["O", 0.9442, 0.2982, 0.8818], ["Si", 0.3189, 0.4979, 0.9518], ["O", 0.3767, 0.5396, 0.8657], ["Si", 0.3972, 0.8025, 0.8049], ["O", 0.0471, 0.5068, 0.6253], ["O", 0.5588, 0.4852, 0.7048], ["O", 0.0412, 0.3297, 0.7703], ["O", 0.2965, 0.6953, 0.6772], ["Hf", 0.9319, 0.4283, 0.852], ["O", 0.5861, 0.4728, 0.6192], ["Hf", 0.9138, 0.8161, 0.7498], ["O", 0.6608, 0.8304, 0.8601], ["Si", 0.247, 0.7345, 0.864], ["O", 0.5459, 0.4803, 0.759], ["O", 0.0243, 0.9973, 0.9611], ["O", 0.2158, 0.8498, 0.6252], ["O", 0.1879, 0.9837, 0.8192], ["O", 0.3074, 0.4908, 0.9178], ["Hf", 0.3495, 0.3622, 0.8535], ["O", 0.0305, 0.7249, 0.6721], ["Hf", 0.1665, 0.6727, 0.6461], ["O", 0.3999, 0.4419, 0.6666], ["O", 0.6878, 0.1191, 0.8502], ["Hf", 0.4572, 0.5349, 0.7886], ["O", 0.8103, 0.6396, 0.9607], ["O", 0.105, 0.8957, 0.7681], ["O", 0.4831, 0.5282, 0.9604], ["Hf", 0.6676, 0.9713, 0.7601], ["O", 0.7448, 0.3766, 0.8749], ["Si", 0.6465, 0.447, 0.8815], ["O", 0.3476, 0.6927, 0.6256], ["O", 0.7096, 0.9948, 0.9064], ["Hf", 0.3643, 0.0362, 0.6478], ["Hf", 0.0495, 0.026, 0.8359], ["O", 0.0099, 0.8798, 0.7135], ["O", 0.3172, 0.6337, 0.963], ["Si", 0.6451, 0.4867, 0.7333], ["Si", 0.1872, 0.8823, 0.7943], ["O", 0.355, 0.7973, 0.8379], ["O", 0.325, 0.1544, 0.6232], ["O", 0.1689, 0.5865, 0.7491], ["O", 0.7444, 0.2846, 0.9255], ["O", 0.9729, 0.4972, 0.9625], ["O", 0.6123, 0.6453, 0.8123], ["O", 0.1519, 0.8444, 0.9627], ["O", 0.9683, 0.3349, 0.8222], ["O", 0.5132, 0.0021, 0.6235], ["O", 0.9661, 0.8378, 0.8642], ["O", 0.5449, 0.704, 0.6825], ["Si", 0.0426, 0.8042, 0.8909], ["Si", 0.8049, 0.9079, 0.643], ["O", 0.1847, 0.8284, 0.8752], ["O", 0.9528, 0.6508, 0.9061], ["O", 0.7622, 0.2493, 0.6897], ["O", 0.155, 0.2192, 0.8656], ["Si", 0.0056, 0.1909, 0.881], ["Hf", 0.6687, 0.6589, 0.9388], ["O", 0.4853, 0.3335, 0.874], ["O", 0.8629, 0.9019, 0.8194], ["O", 0.6592, 0.81, 0.624]]}, "structure_after_r2scan": {"lattice_angstrom": [[9.567, 5.524, 0.0], [-9.567, 5.524, 0.0], [0.0, 0.0, 47.848]], "sites_fractional": [["Ga", 0.0028, 0.4999, 0.5882], ["Ga", 0.171, 0.8382, 0.5869], ["Ga", 0.9908, 0.0011, 0.5877], ["Ga", 0.1682, 0.3352, 0.5813], ["Ga", 0.3371, 0.6725, 0.5868], ["Ga", 0.3323, 0.1647, 0.5858], ["Ga", 0.5143, 0.4957, 0.5863], ["Ga", 0.6665, 0.8329, 0.5852], ["Ga", 0.5036, 0.003, 0.5858], ["Ga", 0.6606, 0.3436, 0.5857], ["Ga", 0.8419, 0.6692, 0.5879], ["Ga", 0.8277, 0.1731, 0.5884], ["N", 0.1681, 0.6685, 0.5732], ["N", 0.3352, 0.0001, 0.5722], ["N", 0.1624, 0.1649, 0.5739], ["N", 0.3419, 0.5023, 0.5756], ["N", 0.5021, 0.8345, 0.5723], ["N", 0.4919, 0.3274, 0.57], ["N", 0.6737, 0.6682, 0.5733], ["N", 0.8279, 0.0058, 0.5729], ["N", 0.6644, 0.1757, 0.5729], ["N", 0.837, 0.5009, 0.5738], ["N", 0.0045, 0.8412, 0.5736], ["N", 0.001, 0.334, 0.5732], ["Ga", 0.1666, 0.6674, 0.5327], ["Ga", 0.3337, 0.9996, 0.5321], ["Ga", 0.1659, 0.1646, 0.5321], ["Ga", 0.3363, 0.502, 0.5324], ["Ga", 0.5006, 0.8341, 0.532], ["Ga", 0.4992, 0.332, 0.5308], ["Ga", 0.6686, 0.6673, 0.5324], ["Ga", 0.8326, 0.0014, 0.5325], ["Ga", 0.6661, 0.168, 0.5325], ["Ga", 0.834, 0.5002, 0.5327], ["Ga", 0.001, 0.8346, 0.5328], ["Ga", 0.998, 0.3332, 0.5321], ["N", 0.0, 0.5, 0.5187], ["N", 0.1667, 0.8333, 0.5187], ["N", 0.0, 0.0, 0.5187], ["N", 0.1667, 0.3333, 0.5187], ["N", 0.3333, 0.6667, 0.5187], ["N", 0.3333, 0.1667, 0.5187], ["N", 0.5, 0.5, 0.5187], ["N", 0.6667, 0.8333, 0.5187], ["N", 0.5, 0.0, 0.5187], ["N", 0.6667, 0.3333, 0.5187], ["N", 0.8333, 0.6667, 0.5187], ["N", 0.8333, 0.1667, 0.5187], ["Ga", 0.0, 0.5, 0.4778], ["Ga", 0.1667, 0.8333, 0.4778], ["Ga", 0.0, 0.0, 0.4778], ["Ga", 0.1667, 0.3333, 0.4778], ["Ga", 0.3333, 0.6667, 0.4778], ["Ga", 0.3333, 0.1667, 0.4778], ["Ga", 0.5, 0.5, 0.4778], ["Ga", 0.6667, 0.8333, 0.4778], ["Ga", 0.5, 0.0, 0.4778], ["Ga", 0.6667, 0.3333, 0.4778], ["Ga", 0.8333, 0.6667, 0.4778], ["Ga", 0.8333, 0.1667, 0.4778], ["N", 0.1667, 0.6667, 0.4645], ["N", 0.3333, 1.0, 0.4645], ["N", 0.1667, 0.1667, 0.4645], ["N", 0.3333, 0.5, 0.4645], ["N", 0.5, 0.8333, 0.4645], ["N", 0.5, 0.3333, 0.4645], ["N", 0.6667, 0.6667, 0.4645], ["N", 0.8333, 1.0, 0.4645], ["N", 0.6667, 0.1667, 0.4645], ["N", 0.8333, 0.5, 0.4645], ["N", 0.0, 0.8333, 0.4645], ["N", 1.0, 0.3333, 0.4645], ["Ga", 0.1667, 0.6667, 0.4236], ["Ga", 0.3333, 1.0, 0.4236], ["Ga", 0.1667, 0.1667, 0.4236], ["Ga", 0.3333, 0.5, 0.4236], ["Ga", 0.5, 0.8333, 0.4236], ["Ga", 0.5, 0.3333, 0.4236], ["Ga", 0.6667, 0.6667, 0.4236], ["Ga", 0.8333, 1.0, 0.4236], ["Ga", 0.6667, 0.1667, 0.4236], ["Ga", 0.8333, 0.5, 0.4236], ["Ga", 0.0, 0.8333, 0.4236], ["Ga", 1.0, 0.3333, 0.4236], ["N", 0.0, 0.5, 0.4102], ["N", 0.1667, 0.8333, 0.4102], ["N", 0.0, 0.0, 0.4102], ["N", 0.1667, 0.3333, 0.4102], ["N", 0.3333, 0.6667, 0.4102], ["N", 0.3333, 0.1667, 0.4102], ["N", 0.5, 0.5, 0.4102], ["N", 0.6667, 0.8333, 0.4102], ["N", 0.5, 0.0, 0.4102], ["N", 0.6667, 0.3333, 0.4102], ["N", 0.8333, 0.6667, 0.4102], ["N", 0.8333, 0.1667, 0.4102], ["Ga", 0.0, 0.5, 0.3693], ["Ga", 0.1667, 0.8333, 0.3693], ["Ga", 0.0, 0.0, 0.3693], ["Ga", 0.1667, 0.3333, 0.3693], ["Ga", 0.3333, 0.6667, 0.3693], ["Ga", 0.3333, 0.1667, 0.3693], ["Ga", 0.5, 0.5, 0.3693], ["Ga", 0.6667, 0.8333, 0.3693], ["Ga", 0.5, 0.0, 0.3693], ["Ga", 0.6667, 0.3333, 0.3693], ["Ga", 0.8333, 0.6667, 0.3693], ["Ga", 0.8333, 0.1667, 0.3693], ["N", 0.1667, 0.6667, 0.3559], ["N", 0.3333, 1.0, 0.3559], ["N", 0.1667, 0.1667, 0.3559], ["N", 0.3333, 0.5, 0.3559], ["N", 0.5, 0.8333, 0.3559], ["N", 0.5, 0.3333, 0.3559], ["N", 0.6667, 0.6667, 0.3559], ["N", 0.8333, 1.0, 0.3559], ["N", 0.6667, 0.1667, 0.3559], ["N", 0.8333, 0.5, 0.3559], ["N", 0.0, 0.8333, 0.3559], ["N", 1.0, 0.3333, 0.3559], ["H", 0.3333, 1.0, 0.3346], ["H", 0.1667, 0.1667, 0.3346], ["H", 0.3333, 0.5, 0.3346], ["H", 0.5, 0.8333, 0.3346], ["H", 0.6667, 0.6667, 0.3346], ["H", 0.6667, 0.1667, 0.3346], ["H", 0.8333, 0.5, 0.3346], ["H", 0.0, 0.8333, 0.3346], ["H", 1.0, 0.3333, 0.3346], ["Ga", 0.9997, 0.4985, 0.9995], ["Ga", 0.1658, 0.8304, 0.0002], ["Ga", 0.9998, 0.9965, 0.0011], ["Ga", 0.1673, 0.3327, 0.0009], ["Ga", 0.332, 0.6659, 0.0005], ["Ga", 0.3276, 0.1592, 0.9983], ["Ga", 0.4961, 0.4985, 0.0008], ["Ga", 0.6698, 0.8331, 0.9998], ["Ga", 0.5033, 0.0024, 0.0001], ["Ga", 0.6669, 0.3357, 0.0009], ["Ga", 0.833, 0.662, 0.9999], ["Ga", 0.8348, 0.1664, 0.0002], ["N", 0.1659, 0.6658, 0.0134], ["N", 0.3335, 0.9989, 0.0133], ["N", 0.1664, 0.1635, 0.013], ["N", 0.3339, 0.5004, 0.0149], ["N", 0.5024, 0.8339, 0.0124], ["N", 0.4921, 0.3285, 0.0124], ["N", 0.6657, 0.6631, 0.013], ["N", 0.8347, 0.9978, 0.014], ["N", 0.67, 0.1696, 0.0137], ["N", 0.8335, 0.4994, 0.0142], ["N", 0.997, 0.8292, 0.0135], ["N", 0.0015, 0.3333, 0.0134], ["Ga", 0.1663, 0.6664, 0.0541], ["Ga", 0.3335, 0.0002, 0.054], ["Ga", 0.1672, 0.1665, 0.0541], ["Ga", 0.3336, 0.5003, 0.0548], ["Ga", 0.5005, 0.8335, 0.0538], ["Ga", 0.4982, 0.3323, 0.0539], ["Ga", 0.6668, 0.6663, 0.054], ["Ga", 0.8336, 0.9998, 0.0544], ["Ga", 0.6675, 0.1673, 0.0542], ["Ga", 0.8337, 0.5002, 0.0544], ["Ga", 0.9993, 0.8324, 0.0543], ["Ga", 0.0001, 0.3337, 0.054], ["N", 0.0, 0.5, 0.0677], ["N", 0.1667, 0.8333, 0.0677], ["N", 0.0, 0.0, 0.0677], ["N", 0.1667, 0.3333, 0.0677], ["N", 0.3333, 0.6667, 0.0677], ["N", 0.3333, 0.1667, 0.0677], ["N", 0.5, 0.5, 0.0677], ["N", 0.6667, 0.8333, 0.0677], ["N", 0.5, 0.0, 0.0677], ["N", 0.6667, 0.3333, 0.0677], ["N", 0.8333, 0.6667, 0.0677], ["N", 0.8333, 0.1667, 0.0677], ["Ga", 0.0, 0.5, 0.1086], ["Ga", 0.1667, 0.8333, 0.1086], ["Ga", 0.0, 0.0, 0.1086], ["Ga", 0.1667, 0.3333, 0.1086], ["Ga", 0.3333, 0.6667, 0.1086], ["Ga", 0.3333, 0.1667, 0.1086], ["Ga", 0.5, 0.5, 0.1086], ["Ga", 0.6667, 0.8333, 0.1086], ["Ga", 0.5, 0.0, 0.1086], ["Ga", 0.6667, 0.3333, 0.1086], ["Ga", 0.8333, 0.6667, 0.1086], ["Ga", 0.8333, 0.1667, 0.1086], ["N", 0.1667, 0.6667, 0.1219], ["N", 0.3333, 1.0, 0.1219], ["N", 0.1667, 0.1667, 0.1219], ["N", 0.3333, 0.5, 0.1219], ["N", 0.5, 0.8333, 0.1219], ["N", 0.5, 0.3333, 0.1219], ["N", 0.6667, 0.6667, 0.1219], ["N", 0.8333, 1.0, 0.1219], ["N", 0.6667, 0.1667, 0.1219], ["N", 0.8333, 0.5, 0.1219], ["N", 0.0, 0.8333, 0.1219], ["N", 1.0, 0.3333, 0.1219], ["Ga", 0.1667, 0.6667, 0.1628], ["Ga", 0.3333, 1.0, 0.1628], ["Ga", 0.1667, 0.1667, 0.1628], ["Ga", 0.3333, 0.5, 0.1628], ["Ga", 0.5, 0.8333, 0.1628], ["Ga", 0.5, 0.3333, 0.1628], ["Ga", 0.6667, 0.6667, 0.1628], ["Ga", 0.8333, 1.0, 0.1628], ["Ga", 0.6667, 0.1667, 0.1628], ["Ga", 0.8333, 0.5, 0.1628], ["Ga", 0.0, 0.8333, 0.1628], ["Ga", 1.0, 0.3333, 0.1628], ["N", 0.0, 0.5, 0.1762], ["N", 0.1667, 0.8333, 0.1762], ["N", 0.0, 0.0, 0.1762], ["N", 0.1667, 0.3333, 0.1762], ["N", 0.3333, 0.6667, 0.1762], ["N", 0.3333, 0.1667, 0.1762], ["N", 0.5, 0.5, 0.1762], ["N", 0.6667, 0.8333, 0.1762], ["N", 0.5, 0.0, 0.1762], ["N", 0.6667, 0.3333, 0.1762], ["N", 0.8333, 0.6667, 0.1762], ["N", 0.8333, 0.1667, 0.1762], ["Ga", 0.0, 0.5, 0.2171], ["Ga", 0.1667, 0.8333, 0.2171], ["Ga", 0.0, 0.0, 0.2171], ["Ga", 0.1667, 0.3333, 0.2171], ["Ga", 0.3333, 0.6667, 0.2171], ["Ga", 0.3333, 0.1667, 0.2171], ["Ga", 0.5, 0.5, 0.2171], ["Ga", 0.6667, 0.8333, 0.2171], ["Ga", 0.5, 0.0, 0.2171], ["Ga", 0.6667, 0.3333, 0.2171], ["Ga", 0.8333, 0.6667, 0.2171], ["Ga", 0.8333, 0.1667, 0.2171], ["N", 0.1667, 0.6667, 0.2305], ["N", 0.3333, 1.0, 0.2305], ["N", 0.1667, 0.1667, 0.2305], ["N", 0.3333, 0.5, 0.2305], ["N", 0.5, 0.8333, 0.2305], ["N", 0.5, 0.3333, 0.2305], ["N", 0.6667, 0.6667, 0.2305], ["N", 0.8333, 1.0, 0.2305], ["N", 0.6667, 0.1667, 0.2305], ["N", 0.8333, 0.5, 0.2305], ["N", 0.0, 0.8333, 0.2305], ["N", 1.0, 0.3333, 0.2305], ["H", 0.3333, 1.0, 0.2518], ["H", 0.1667, 0.1667, 0.2518], ["H", 0.3333, 0.5, 0.2518], ["H", 0.5, 0.8333, 0.2518], ["H", 0.6667, 0.6667, 0.2518], ["H", 0.6667, 0.1667, 0.2518], ["H", 0.8333, 0.5, 0.2518], ["H", 0.0, 0.8333, 0.2518], ["H", 1.0, 0.3333, 0.2518], ["Si", 0.8861, 0.6922, 0.6559], ["O", 0.3636, 0.6515, 0.7937], ["O", 0.7081, 0.8308, 0.9617], ["O", 0.7128, 0.1475, 0.7412], ["Si", 0.4583, 0.5456, 0.6904], ["O", 0.9444, 0.5024, 0.778], ["O", 0.4968, 0.8331, 0.7413], ["O", 0.5043, 0.103, 0.9027], ["O", 0.5477, 0.704, 0.9068], ["O", 0.1091, 0.9331, 0.9146], ["O", 0.1063, 0.7306, 0.8077], ["Hf", 0.5031, 0.8138, 0.6546], ["O", 0.6663, 0.3555, 0.7296], ["O", 0.6608, 0.4928, 0.9143], ["Si", 0.9789, 0.2389, 0.7983], ["O", 0.0746, 0.1769, 0.8093], ["Hf", 0.3208, 0.7067, 0.7211], ["O", 0.8079, 0.2168, 0.6239], ["Hf", 0.5729, 0.4112, 0.6565], ["O", 0.8497, 0.1396, 0.9635], ["O", 0.7895, 0.6315, 0.7341], ["O", 0.7982, 0.8226, 0.9115], ["O", 0.0071, 0.1415, 0.9117], ["Hf", 0.7302, 0.9879, 0.8304], ["O", 0.8649, 0.6936, 0.7898], ["Hf", 0.5257, 0.1783, 0.9407], ["O", 0.2333, 0.9886, 0.6781], ["O", 0.2085, 0.8027, 0.716], ["O", 0.1233, 0.5808, 0.8576], ["O", 0.5198, 0.0348, 0.9627], ["Si", 0.7657, 0.2881, 0.7228], ["O", 0.4988, 0.9736, 0.6733], ["Hf", 0.867, 0.0164, 0.9388], ["O", 0.3492, 0.5386, 0.7129], ["O", 0.3068, 0.1175, 0.9559], ["Si", 0.0288, 0.4577, 0.756], ["O", 0.819, 0.1073, 0.7945], ["O", 0.5527, 0.2246, 0.6575], ["O", 0.9057, 0.0703, 0.8589], ["Si", 0.6862, 0.8433, 0.8923], ["O", 0.917, 0.6912, 0.623], ["O", 0.7683, 0.5403, 0.6658], ["O", 0.3762, 0.3797, 0.8137], ["Hf", 0.6909, 0.1632, 0.8898], ["O", 0.5709, 0.9022, 0.8008], ["O", 0.6849, 0.5796, 0.863], ["Si", 0.3864, 0.614, 0.8945], ["O", 0.3409, 0.8961, 0.7884], ["O", 0.9281, 0.4008, 0.7293], ["O", 0.8432, 0.8094, 0.6625], ["Hf", 0.6899, 0.1412, 0.6573], ["O", 0.6475, 0.3567, 0.9635], ["Hf", 0.8428, 0.4906, 0.9357], ["O", 0.208, 0.3502, 0.9638], ["O", 0.3378, 0.726, 0.8903], ["Si", 0.152, 0.9722, 0.9471], ["O", 0.9426, 0.0045, 0.6242], ["Si", 0.9498, 0.6158, 0.7989], ["Si", 0.1277, 0.8586, 0.6974], ["Hf", 0.7869, 0.702, 0.831], ["O", 0.869, 0.5504, 0.8288], ["O", 0.8003, 0.9073, 0.7529], ["O", 0.7377, 0.9824, 0.6613], ["O", 0.9435, 0.2987, 0.8815], ["Si", 0.3198, 0.4991, 0.9515], ["O", 0.3802, 0.5392, 0.8655], ["Si", 0.3982, 0.8037, 0.8046], ["O", 0.0495, 0.5091, 0.6249], ["O", 0.5597, 0.4833, 0.7024], ["O", 0.0414, 0.3307, 0.7704], ["O", 0.3033, 0.7026, 0.6761], ["Hf", 0.9346, 0.433, 0.8521], ["O", 0.6108, 0.4523, 0.6153], ["Hf", 0.9156, 0.8184, 0.7499], ["O", 0.669, 0.8258, 0.8594], ["Si", 0.2508, 0.7369, 0.8636], ["O", 0.5391, 0.4823, 0.7569], ["O", 0.0243, 0.9967, 0.9609], ["O", 0.2199, 0.8528, 0.6252], ["O", 0.197, 0.9955, 0.8193], ["O", 0.3084, 0.4933, 0.9176], ["Hf", 0.3511, 0.3614, 0.8533], ["O", 0.0363, 0.7289, 0.672], ["Hf", 0.169, 0.6743, 0.6456], ["O", 0.4167, 0.4516, 0.6616], ["O", 0.6817, 0.1102, 0.8501], ["Hf", 0.4577, 0.5369, 0.788], ["O", 0.8105, 0.6375, 0.9605], ["O", 0.107, 0.9003, 0.7686], ["O", 0.4832, 0.5279, 0.9602], ["Hf", 0.6701, 0.9735, 0.7598], ["O", 0.7433, 0.3741, 0.8743], ["Si", 0.6453, 0.4446, 0.881], ["O", 0.3494, 0.6945, 0.625], ["O", 0.7107, 0.9916, 0.9057], ["Hf", 0.3696, 0.0372, 0.648], ["Hf", 0.0519, 0.0286, 0.8357], ["O", 0.0148, 0.881, 0.7137], ["O", 0.3181, 0.6344, 0.963], ["Si", 0.6426, 0.4893, 0.732], ["Si", 0.1919, 0.8906, 0.7947], ["O", 0.36, 0.801, 0.8378], ["O", 0.3392, 0.1614, 0.6232], ["O", 0.1786, 0.5836, 0.7483], ["O", 0.7434, 0.2832, 0.925], ["O", 0.9716, 0.4943, 0.9623], ["O", 0.6164, 0.6505, 0.8103], ["O", 0.1522, 0.8445, 0.9627], ["O", 0.9665, 0.3371, 0.8223], ["O", 0.517, 0.9997, 0.6239], ["O", 0.9687, 0.8401, 0.8642], ["O", 0.5524, 0.7077, 0.6805], ["Si", 0.0457, 0.8055, 0.8904], ["Si", 0.8082, 0.9086, 0.6433], ["O", 0.1885, 0.8308, 0.875], ["O", 0.956, 0.6509, 0.9054], ["O", 0.7701, 0.2546, 0.6902], ["O", 0.1559, 0.223, 0.8656], ["Si", 0.0057, 0.1922, 0.8806], ["Hf", 0.6698, 0.6581, 0.9386], ["O", 0.4827, 0.3303, 0.8749], ["O", 0.8675, 0.9047, 0.8189], ["O", 0.6633, 0.8103, 0.6239]]}, "definitions": "The barrier for holes is the channel's valence edge less the insulator's, and that for electrons is the insulator's conduction edge less the channel's. By our own rule, the glass's valence edge passes over one filled level for every 20 anions, which in oxides usually puts it 0.2 to 0.7 eV under the highest, and with nitrogen can put it further. Its conduction edge passes over up to as many empty levels that are spread over fewer than ten atoms.", "run_times": ["r²SCAN and HSE06 on the channel's crystal (4 atoms): 11 s on 16 vCPUs (Intel Xeon).", "melt, quench and vibrations of the glass with PET-MAD, 6 runs (108 atoms): 848 to 2,033 s each on 4 vCPUs (AMD EPYC, Intel Xeon).", "r²SCAN relaxation of the glass in the DFT code, 6 runs (108 atoms): 125 to 521 s each on 16 vCPUs (AMD EPYC, Intel Xeon).", "levels of the glass in the DFT code, once with HSE06 and twice with dielectric-dependent PBE0, 6 runs (108 atoms): 339 to 556 s each on 16 vCPUs (AMD EPYC).", "melt and quench of the insulator on the channel with PET-MAD, 10 runs (291 atoms): 788 to 2,720 s each on 16 vCPUs (AMD EPYC, Intel Xeon).", "r²SCAN relaxation of the stack in the DFT code, 10 runs (381 atoms): 470 to 856 s each on 16 vCPUs (AMD EPYC)."]}